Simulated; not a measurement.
{"material": "amorphous Zr₇₉Al₂₁ oxide", "family": "amorphous high-κ oxides", "design": {"base": "Zr", "second": "Al", "second_percent": 21, "third": null, "third_percent": 0, "fourth": null, "fourth_percent": 0, "nitrogen": 0}, "nominal_atomic_percent": {"Al": 7.25, "O": 65.46, "Zr": 27.29}, "method": "One cell of this glass, which learned potentials quenched from the melt and DFT then relaxed. One cell's values scatter about the glass's. Springs kept the hot anions from pairing. So fast a quench leaves more disorder than a real glass has, and the composition may really crystallise or unmix. VASP then calculated the cells in r²SCAN+rVV10 at one k-point, without spin. A cell counts as relaxed if no force is over 0.15 eV/Å. A learned potential proposes how the ions follow a strain or a field, and directions in which it slides are pinned. That can leave one cell's modulus a fifth too high. The moduli are Voigt's averages, an upper bound. Neighbours are counted within 1.32 times the cation's usual distance to its three nearest anions, and their means are over the cations. The mean bond length averages each kind of bond's median. The formation energy is from the elements' crystals and molecules, whose runs had their own cutoff and k-meshes, with no correction. The electrons' responses are plain r²SCAN's. The spectrum is of independent electrons on a finer mesh, with the empty bands raised by HSE06's shift. Tauc's line is fitted where α is 30,000 to 200,000 per cm, and no gap is given where it ends well below the cells' lowest transitions. The index is at 633 nm, from ε∞ in a finite field, with that spectrum's dispersion.", "check_against_measurements": {"summary": "Against measurements on dense films and bulk glasses of oxides and oxynitrides, this method's mean error, and its root-mean-square error in a change, were: density 1% low and 5% (45 cases); Young's modulus 18% low and 21% (29 cases); index 1% high and 3% (34 cases); dielectric constant κ 3% low and 37% (76 cases); Tauc gap 13% low and 23% (31 cases, and 1 with no value). Over amorphous materials of all sorts, they were 1% high and 2% for 50 bond lengths, and 1% high and 13% for 53 coordination numbers. No formation energy or thermal conductivity was compared.", "properties": {"density": {"bar": "met", "least_change_taken_as_resolved": "12%"}, "Young's modulus": {"bar": "missed, with an error in a change of 21% (23% among films), against a bar of 11% and 64% for predicting no change", "least_change_taken_as_resolved": "26%"}, "refractive index": {"bar": "missed, with an error in a change of 4.1% among films, against a bar of 3.5% and 19% for predicting no change", "least_change_taken_as_resolved": "7%"}, "dielectric constant κ": {"bar": "missed, with an error in a change of 37% (45% among films), against a bar of 15% and 90% for predicting no change", "least_change_taken_as_resolved": "57%"}, "Tauc gap": {"bar": "missed, with an error in a change of 23%, against a bar of 9% and 39% for predicting no change", "least_change_taken_as_resolved": "26%"}, "mean bond length": {"bar": "missed, with an error in a change of 2.7% among films, against a bar of 2% and 22% for predicting no change", "least_change_taken_as_resolved": "4%"}, "mean coordination number": {"bar": "missed, with an error in a change of 13% (15% among films), against a bar of 10% and 69% for predicting no change", "least_change_taken_as_resolved": "17%"}}}, "known_limit": "In the comparison with measurements, five of nine films with much La or Zr had a calculated κ of 1.6 to 1.8 times the measured one, though two of LaLuO₃ had a third too little. So a rise in κ that comes from adding either may not be real.", "atoms_in_the_cell": {"Al": 8, "O": 66, "Zr": 27}, "density_g_per_cm3": 5.001, "youngs_modulus_gpa": 150.153, "mean_coordination": 5.943, "mean_bond_length_angstrom": 2.069, "formation_energy_ev_per_atom": -3.577, "static_dielectric_constant": 19.043, "refractive_index": 2.085, "tauc_gap_ev": 5.328, "bulk_modulus_gpa": 133.583, "shear_modulus_gpa": 57.194, "electronic_dielectric_constant": 4.212, "hse06_gap_between_levels_at_gamma_ev": 5.025, "failures": [], "structure_from_the_learned_potential": {"cubic_cell_side_angstrom": 10.747, "positions_angstrom": {"Al": [[6.455, 5.269, 4.33], [5.549, 10.533, 4.456], [3.978, 5.977, 5.655], [5.888, 2.581, 7.915], [8.176, 4.708, 9.12], [3.341, 4.509, 10.68], [8.345, 6.492, 6.419], [10.027, 7.907, 1.204]], "O": [[2.819, 7.803, 2.039], [6.117, 0.131, 2.802], [7.983, 8.565, 3.339], [4.887, 6.648, 7.052], [4.088, 2.955, 0.457], [9.971, 1.643, 6.501], [8.014, 8.157, 6.944], [2.85, 2.587, 3.234], [0.103, 4.559, 1.591], [6.667, 10.247, 5.767], [0.829, 5.149, 7.474], [4.312, 2.809, 7.214], [7.92, 4.278, 4.232], [2.027, 2.211, 6.092], [2.064, 9.83, 5.308], [2.116, 7.553, 8.564], [4.404, 0.131, 0.492], [4.818, 8.966, 4.694], [9.822, 5.166, 9.774], [1.052, 7.375, 3.937], [4.376, 9.576, 7.274], [2.786, 4.703, 6.034], [6.106, 8.471, 8.483], [7.239, 1.889, 0.536], [0.948, 2.152, 1.207], [4.284, 8.118, 10.215], [10.536, 3.914, 4.935], [0.87, 10.328, 7.515], [2.992, 5.374, 1.424], [5.825, 2.768, 2.457], [9.29, 2.867, 2.403], [8.63, 0.169, 2.001], [1.27, 2.29, 8.964], [4.109, 6.607, 3.955], [6.96, 9.968, 10.352], [5.129, 5.473, 0.196], [8.413, 4.876, 7.184], [9.991, 0.941, 10.41], [8.561, 10.421, 8.316], [6.504, 3.73, 9.144], [1.19, 10.149, 0.433], [7.257, 6.366, 9.154], [9.827, 6.7, 5.484], [3.768, 4.917, 8.928], [10.582, 9.146, 2.358], [3.161, 10.304, 2.65], [8.036, 1.612, 4.726], [7.465, 2.097, 7.196], [2.619, 7.314, 5.884], [1.655, 4.909, 3.696], [5.081, 4.507, 5.076], [7.876, 4.603, 0.595], [0.397, 1.147, 3.627], [4.637, 1.248, 4.519], [8.544, 8.243, 0.446], [9.749, 6.663, 2.478], [5.867, 1.102, 8.876], [6.907, 6.611, 5.36], [9.874, 9.963, 5.275], [0.666, 7.199, 0.419], [6.485, 5.658, 2.621], [5.457, 8.351, 1.764], [1.632, 4.509, 9.981], [2.87, 10.226, 9.265], [9.952, 7.796, 8.746], [9.016, 2.991, 9.266]], "Zr": [[3.069, 9.38, 0.73], [2.939, 8.523, 4.013], [7.968, 1.273, 9.512], [2.485, 8.971, 7.289], [1.337, 6.239, 2.169], [10.708, 3.335, 10.439], [1.003, 0.356, 9.327], [9.752, 8.314, 4.103], [5.175, 6.576, 9.13], [10.611, 0.405, 1.698], [2.365, 3.802, 7.905], [8.723, 4.888, 2.3], [4.732, 6.551, 1.992], [8.104, 8.446, 9.13], [5.027, 10.088, 9.269], [0.804, 3.133, 3.054], [7.616, 1.757, 2.773], [5.995, 8.315, 6.385], [0.818, 0.675, 5.601], [3.758, 2.893, 5.169], [6.084, 3.564, 0.478], [4.202, 1.395, 2.19], [7.152, 9.366, 1.66], [8.823, 3.259, 5.866], [0.936, 5.708, 5.434], [0.554, 6.453, 9.177], [8.443, 0.194, 6.352]]}}, "structure_relaxed_by_dft": {"cubic_cell_side_angstrom": 10.743, "positions_angstrom": {"Al": [[6.45, 5.266, 4.323], [5.542, 10.532, 4.455], [3.971, 5.972, 5.655], [5.884, 2.582, 7.914], [8.175, 4.706, 9.13], [3.345, 4.516, 10.67], [8.341, 6.485, 6.419], [10.022, 7.907, 1.199]], "O": [[2.818, 7.799, 2.04], [6.11, 0.135, 2.803], [7.978, 8.556, 3.328], [4.881, 6.654, 7.042], [4.08, 2.957, 0.451], [9.966, 1.634, 6.496], [8.019, 8.158, 6.936], [2.851, 2.594, 3.233], [0.107, 4.56, 1.59], [6.668, 10.245, 5.758], [0.833, 5.151, 7.472], [4.308, 2.814, 7.215], [7.919, 4.278, 4.23], [2.025, 2.214, 6.097], [2.08, 9.833, 5.311], [2.143, 7.527, 8.567], [4.395, 0.138, 0.481], [4.815, 8.966, 4.697], [9.827, 5.17, 9.777], [1.046, 7.381, 3.939], [4.377, 9.577, 7.275], [2.783, 4.697, 6.025], [6.108, 8.47, 8.477], [7.235, 1.888, 0.548], [0.955, 2.151, 1.208], [4.281, 8.109, 10.222], [10.533, 3.911, 4.932], [0.867, 10.319, 7.508], [2.996, 5.37, 1.424], [5.821, 2.776, 2.455], [9.289, 2.865, 2.396], [8.623, 0.167, 2.016], [1.254, 2.29, 8.961], [4.118, 6.6, 3.955], [6.952, 9.973, 10.348], [5.125, 5.469, 0.19], [8.411, 4.875, 7.19], [9.981, 0.941, 10.419], [8.572, 10.424, 8.325], [6.509, 3.719, 9.148], [1.185, 10.146, 0.431], [7.257, 6.36, 9.149], [9.819, 6.689, 5.481], [3.782, 4.912, 8.916], [10.57, 9.141, 2.355], [3.155, 10.302, 2.647], [8.041, 1.611, 4.73], [7.467, 2.093, 7.208], [2.613, 7.303, 5.881], [1.66, 4.912, 3.693], [5.084, 4.502, 5.082], [7.878, 4.595, 0.588], [0.407, 1.144, 3.625], [4.629, 1.246, 4.513], [8.541, 8.246, 0.441], [9.754, 6.664, 2.472], [5.858, 1.107, 8.874], [6.907, 6.604, 5.357], [9.879, 9.956, 5.27], [0.667, 7.202, 0.417], [6.477, 5.641, 2.607], [5.451, 8.36, 1.781], [1.643, 4.512, 9.976], [2.856, 10.208, 9.255], [9.962, 7.807, 8.733], [9.018, 2.995, 9.275]], "Zr": [[3.063, 9.372, 0.722], [2.939, 8.522, 4.014], [7.96, 1.282, 9.51], [2.485, 8.966, 7.297], [1.34, 6.241, 2.168], [10.705, 3.338, 10.45], [0.983, 0.356, 9.321], [9.745, 8.305, 4.106], [5.171, 6.575, 9.115], [10.606, 0.401, 1.703], [2.364, 3.792, 7.906], [8.72, 4.889, 2.303], [4.73, 6.552, 1.984], [8.106, 8.454, 9.124], [5.019, 10.091, 9.267], [0.808, 3.138, 3.053], [7.607, 1.755, 2.775], [5.996, 8.316, 6.377], [0.822, 0.669, 5.593], [3.753, 2.896, 5.165], [6.072, 3.568, 0.493], [4.19, 1.389, 2.187], [7.143, 9.372, 1.645], [8.824, 3.252, 5.868], [0.938, 5.709, 5.432], [0.559, 6.456, 9.179], [8.447, 0.183, 6.351]]}}, "run_times": ["melt and quench on the learned potential PET-MAD-S 1.6 (with VASP's single points, to correct its pressure), 6 runs (96 to 104 atoms): 3,431 to 15,597 s each on 4 vCPUs (AMD EPYC, Intel Xeon).", "r²SCAN+rVV10 relaxation in VASP, 6 runs (96 to 104 atoms): 263 to 486 s each on 16 vCPUs (AMD EPYC, Intel Xeon).", "r²SCAN response to a field in VASP, 4 runs (96 to 101 atoms): 927 to 1,579 s each on 16 vCPUs (AMD EPYC, Intel Xeon).", "r²SCAN+rVV10 force constants in VASP, 4 runs (96 to 101 atoms): 457 to 613 s each on 16 vCPUs (AMD EPYC).", "r²SCAN+rVV10 elastic constants in VASP, 6 runs (96 to 104 atoms): 596 to 1,074 s each on 16 vCPUs (AMD EPYC, Intel Xeon).", "HSE06 levels in VASP, 4 runs (96 to 101 atoms): 163 to 241 s each on 16 vCPUs (AMD EPYC, Intel Xeon).", "r²SCAN optical spectrum in VASP, 4 runs (96 to 101 atoms): 578 to 781 s each on 16 vCPUs (AMD EPYC, Intel Xeon)."]}